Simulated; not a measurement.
{"formula": "Ce2(CN2)NBr", "space_group": "Cmmm", "property": "magnetic ground state among collinear orders", "method": {"name": "r²SCAN", "program": "dft", "known_error": "On compounds of Ce, Yb and the actinides in our tests, it told rightly whether a magnet has a net moment or is an antiferromagnet in 29 of 41, and gave moments to 30 of 43 that have no magnetic order. Its competing phases and elements may have used any of our builds. Put on one zero, their energies agreed within 0.13 meV per atom in nine of ten, but about one magnetic run in fifty ended in another state."}, "notes": ["The moments are spins alone, and a site's is that within a sphere whose radius is about 0.4 of its atom's shortest bond.", "A label such as Ce1 counts that element's sites, in the structure's order.", "r²SCAN leaves the 4f electron of trivalent Ce at the Fermi level, which can make an insulator a metal. A partly filled 4f shell has several states in r²SCAN, and a calculation can end in one that is up to 0.1 eV per atom above the lowest.", "Beside the open 4f shell of trivalent Ce, Eu or Yb, the gap in r²SCAN usually opens at the 4f levels, and was 4 to 8 times too narrow in our tests on five oxides.", "The moment on Ce is the spin alone, without the orbital moment, which opposes the spin and is usually larger."], "caution": "Some of these results are doubtful; see the notes after them.", "structure": {"cell": {"a": 9.537, "b": 13.534, "c": 3.915}, "sites": [["Ce", "4g", 0.2158, 0, 0], ["Ce", "4j", 0, 0.3661, 0.5], ["C", "4e", 0.25, 0.25, 0], ["N", "4h", 0.346, 0, 0.5], ["N", "8p", 0.1736, 0.323, 0], ["Br", "4j", 0, 0.1266, 0.5]], "relaxed_in": "r²SCAN", "starting_structure": "a guess, made by putting other elements into a structure that a learned potential had relaxed, and scaling its cell"}, "values": {"magnetic_order": "ferromagnetic", "kind_of_order_is_decided_in_this_method": false, "net_moment_μB_per_formula_unit": 2.0, "magnetisation_T": 0.18, "site_moments_μB": {"Ce1": 0.91, "Ce2": 0.87, "N1": -0.04}, "list_of_orders_from_another_structure_or_filling": [{"order": "spins opposed in none of the Ce2–Ce2 pairs at 3.61 Å, half of the Ce1–Ce2 pairs at 3.80 Å and all of the Ce1–Ce1 pairs at 3.90 Å", "energy_meV_per_magnetic_atom": -34}, {"order": "spins opposed in all of the Ce2–Ce2 pairs at 3.61 Å, half of the Ce1–Ce2 pairs at 3.80 Å and all of the Ce1–Ce1 pairs at 3.90 Å", "energy_meV_per_magnetic_atom": -33}, {"order": "parallel spins", "energy_meV_per_magnetic_atom": 0}]}, "ground_state": {"method": "r²SCAN", "program": "dft", "energy_above_hull_meV_per_atom": 0}, "notes_on_the_results": {"notes": ["By their coarse meshes of k-points, the list's energies can be several meV off.", "The magnetic order is undecided, since an order that lay near or below parallel spins in rougher runs has no final run on this structure. The values are for the lowest that has one.", "This is the lowest state found from 25 collinear starts. The list's distances and energies, per Ce, are from rougher runs with fewer k-points, on the structure to which parallel spins first relaxed. With the two compared states relaxed and with the full k-points, the best other state (spins opposed in all of the Ce2–Ce2 pairs at 3.61 Å, half of Ce1–Ce2 at 3.80 Å and none of Ce1–Ce1 at 3.90 Å) lies 2.9 meV per Ce higher. The list leaves out further states, from −27 up.", "Parallel spins gain 45 meV per Ce by a distortion that changes the crystal's symmetry, to which an opposed order led. Much of that gain may come from another filling of the f orbitals, and not from the atoms' moves.", "A distortion to a lower symmetry shifts atoms by up to 0.03 Å, which is averaged out in the structure that is given. Before that averaging, Ce1 has 4 N at 2.30 to 2.62 Å.", "Another order, which lay 0.7 meV per Ce above parallel spins in the rougher runs, has no final run on this state's structure. So their lead may be smaller.", "The list is from before parallel spins gained 45 meV per Ce, so its differences hold much of that gain, and aren't couplings of the spins."]}}